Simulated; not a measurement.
{"formula": "Ti3GeO8", "space_group": "C222", "property": "point defect", "of": {"defect": "Sm on Ti's site", "site": ["Ti", "4k", 0.25, 0.25, 0.7498]}, "method": {"name": "r²SCAN supercell at one k-point, searched from several starting structures in PBEsol, corrected for its size, and set against HSE06's band edges, with the 4f electrons of Sm held in the core, as many as Sm³⁺ has", "program": "VASP 6.6.1, with our DFT code for the band edges and the permittivity, and pydefect 0.10.1 for the correction", "known_error": "This sort of defect wasn't checked systematically, but donors' levels deeper than 0.1 eV were 0.4 eV from measured ones on average, and anion vacancies' 0.6 eV; any level at which the 4f shell of Sm gains or loses an electron is missing, and so is any charge that needs one; formation energies were 0.5 eV off for Schottky and Frenkel pairs, nearly all in halides, and a like calculation of neutral oxygen vacancies was 0.8 eV off."}, "notes": ["Charges from +1 to −1 were calculated, in a supercell of 72 atoms whose images lie 9.6 Å apart. There, at one mean-value k-point, away from Γ, VASP relaxed eleven defect structures with PBEsol, and then, with r²SCAN, the best at each charge that the defect held. A relaxation stops, often at its first step in the second functional, once it is predicted to gain under 4 meV more in the first or 8 meV in the second, and that gain is counted. One that runs out of steps may have up to 50 meV left. The size correction (after Kumagai and Oba) uses a static permittivity of 21 to 34 by axis. Of two sites it is on the one that is lowest at a charge of −1, by 0.37 eV in PBEsol. Its other charges were started only there, and on another site its levels may differ.", "The 4f electrons of Sm are held in the core, so any band edge, level or trapping that they would bring is left out.", "O₂ is taken as no richer than at 1000 K and 1 bar, and all else is at 0 K.", "Only the nearest neighbours are listed, so longer bonds may be left out. In such a compound of Ti, HSE06's gap may be too wide as well as too narrow, and the levels' depths err with it. The edges' error also passes into the formation energies of charged states, and of those with a shallow or localised carrier.", "The remaining notes are on the crystal's structure and ground state.", "The gap in r²SCAN is typically 20 to 30% too narrow, by our tests."], "structure": {"cell": {"a": 5.296, "b": 9.565, "c": 5.297}, "sites": [["Ti", "2a", 0, 0, 0], ["Ti", "4k", 0.25, 0.25, 0.7498], ["Ge", "2c", 0.5, 0, 0.5], ["O", "4g", 0, 0.2047, 0], ["O", "4h", 0, 0.301, 0.5], ["O", "8l", 0.2472, 0.4593, 0.7456]], "relaxed_in": "r²SCAN", "starting_structure": "a calculated one from the Alexandria database"}, "values": {"host_band_gap_eV": 3.96, "stable_charges": [0, -1], "transition_levels": [{"charges": "0/-1", "above_valence_band_eV": 1.16, "below_conduction_band_eV": 2.8}], "formation_energy_with_fermi_level_at_valence_band_top_eV": {"+1": 3.92, "0": 3.89, "-1": 5.05}, "formation_energy_with_fermi_level_in_mid_gap_eV": 3.07, "growth_for_these_energies": {"favours_the_defect": "most", "chemical_potentials_from_elements_at_0_K_eV": {"Sm": -8.38, "Ti": -7.78}, "in_equilibrium_with": ["the phases into which the crystal would decompose, in its place", "O₂ gas at 1000 K and 1 bar", "solid TiO₂ from the Materials Project", "solid Sm₂Ti₄O₁₁ (structure by analogy)"]}, "unpaired_electrons_outside_4f_shells": {"0": 1, "-1": 0}, "capture_of_a_carrier": {"charge_before": 0, "captures": "electron", "zero_phonon_line_eV": 2.8, "relaxation_energy_eV": 1.39, "mean_phonon_energy_meV": 54, "huang_rhys_factor": 25.7, "classical_barrier_to_nonradiative_capture_eV": 0.36, "emission_peak_if_radiative_eV": 1.41, "emission_width_at_300_K_eV": 0.73}}, "ground_state": {"method": "r²SCAN", "program": "our DFT code", "energy_above_hull_meV_per_atom": 30, "magnetic_order": "none"}, "notes_on_the_results": {"notes": ["Aligned by the mean electrostatic potential, HSE06's valence-band top lies 0.69 eV below r²SCAN's, and its conduction-band bottom 0.50 eV above r²SCAN's, whose gap is 2.77 eV with the supercell's settings. Unless it is said below, a deep level stays put while those edges move, so its depth changes by that edge's shift.", "No positive state was found to be stable in the gap (though the crossing (+1/0) lies only 0.03 eV inside the valence band).", "At a charge of −1, it has 6 O at 2.14 to 2.31 Å, where Ti had 6 O at 1.92 to 2.00 Å. At a charge of 0, with one unpaired electron and 71% of the atoms' spin on one O, it has 6 O at 2.15 to 2.42 Å, where Ti had 6 O at 1.92 to 2.00 Å.", "At a charge of +1 it or the atoms near it can rearrange, but the best such structure that was found misses being stable by 0.03 eV where it comes nearest: it has 6 O at 2.12 to 2.33 Å, where Ti had 6 O at 1.92 to 2.00 Å, and one O atom has moved 2.3 Å off its site, and two O have formed a bond of 1.51 Å.", "These energies put the crystal 30 meV per atom above its competing phases of other formulas, which is within the functional's error, so it is taken as level with them, which narrows the chemical potentials' range or fixes them.", "At a charge of 0 the defect can capture an electron from the conduction-band bottom, which frees 2.80 eV. The atoms then move, by 2.9 amu^½ Å in mass-weighted distance, and give 1.39 eV to phonons, so the emission peaks at 1.41 eV. Of that relaxation, 0.27 eV is the correction for the cell's size, mostly for the ions' polarisation beyond it. The motion and its forces are only those within the cell. By the forces that set off that motion, the phonons' mean energy is 54 meV, and so the Huang–Rhys factor is 26. That makes the band 0.65 eV wide at half its height in the cold, and 0.73 eV at 300 K. The two states' parabolas cross 0.36 eV up, which is the classical barrier to capture without light. Any error in HSE06's gap passes into these energies. Stiff modes rule the phonons' mean energy, so the Huang–Rhys factor is a lower bound. This isn't the light of a transition within Sm's own d or f shells, which wasn't calculated. In our tests in GaN, this method's emission peaks were 0.15 to 0.9 eV too low."]}, "run_times": {"this_property": ["Our DFT code, r²SCAN single point (12 atoms, 72 k-points): 13 s on 4 vCPUs (Intel Xeon Platinum 8259CL).", "Our DFT code, HSE06 single point with band energies (12 atoms, 90 k-points, bands at 4 k-points): 68 s on 16 vCPUs (AMD EPYC).", "Our DFT code, r²SCAN single point with band energies (12 atoms, 162 k-points, bands at 4 k-points): 10 s on 4 vCPUs (AMD EPYC 9R45).", "Our DFT code, r²SCAN DFPT Γ-point phonons, permittivity and Born charges with their ground state (12 atoms, 5×5×5 k-mesh, further k-points of its own for the field's response): 3.0 min on 4 vCPUs (Intel Xeon Platinum 8488C).", "pydefect, finite-size charge corrections, 12 runs: 2 to 3 s each on 4 vCPUs, summing to 25 s.", "Its runs, timed or not, include those on the perfect crystal, and any on an element, but not those behind its hull of competing phases."]}}